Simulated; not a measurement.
{"formula": "InBi", "space_group": "P4/nmm", "property": "surface energy and work function", "of": {"face": "(0 0 1)", "termination": "Bi, with 2 In at 1.89 Å beneath it as cut"}, "method": {"name": "r²SCAN+rVV10 on a slab", "program": "dft", "known_error": "In our r²SCAN tests, work functions were 0.2 eV too low on average and up to 0.7 (37 faces of 16 crystals), and five elements' mean surface energies within 21% of measurement; compounds' are untested."}, "notes": ["The surface stress is rough: in our test on one face of a metal, it went from 0.8 to 1.9 N/m with the mesh and the thickness.", "Layers, chains or molecules can stay where the learned potential left them, with forces under the limit, so the outer atoms' moves are unsure.", "The cut breaks no bond between nearest neighbours.", "The slab is bare and stoichiometric. A learned potential (PET-OMat) chose its cut and starting positions, from which r²SCAN+rVV10 relaxed it. A reconstruction may have been missed, and no other thickness was tried.", "The values leave out spin–orbit coupling.", "The remaining notes are on the crystal's structure and ground state.", "A real form can lie above another if it is made at high pressure or temperature. DFT can also misrank two forms, as r²SCAN puts rutile above anatase, and hcp Co above bcc."], "caution": "The crystal's structure or ground state is in some doubt; see the notes after the results.", "structure": {"origin_choice": 2, "cell": {"a": 4.863, "c": 5.157}, "sites": [["In", "2a", 0.75, 0.25, 0], ["Bi", "2c", 0.25, 0.25, 0.3667]], "relaxed_in": "r²SCAN+rVV10", "starting_structure": "a measured one from the Crystallography Open Database", "slab": {"atoms": 12, "thickness_A": 15.5, "surface_cell": {"a": 4.86, "b": 4.86, "gamma": 90.0}}}, "values": {"surface_energy_J_per_m2": 0.32, "cleavage_energy_meV_per_A2": 40.3, "work_function_eV": 4.46, "tensile_surface_stress_averaged_over_directions_N_per_m": 0.8, "outer_atoms_move_out_from_slab_middle_A": {"Bi": -0.06}}, "ground_state": {"method": "r²SCAN+rVV10", "program": "dft", "energy_above_hull_meV_per_atom": 12, "magnetic_order": "none"}, "notes_on_the_results": {"notes": ["The remaining notes are on the crystal's structure and ground state.", "Its cell's c ends 8% longer than in the measured structure from which it began, which is beyond the usual error.", "The crystal lies 12 meV per atom above another structure of this formula, one from the Materials Project in space group F-43m.", "Spin–orbit coupling takes the ground state's density of states at the Fermi level from 0.23 to 0.16 per eV per atom."]}, "run_times": {"this_property": ["The learned potential PET-OMat, first guess at the structure, which DFT may not use (4 atoms): 13 s on 4 vCPUs (AMD EPYC).", "The learned potential PET-OMat, screening and relaxations of candidate slabs, 3 runs (at most 112 atoms): from 19 s (1 face) to 1.9 min (12 faces) on 16 vCPUs (Intel Xeon), summing to 2.6 min.", "r²SCAN+rVV10 relaxation in a fixed cell, 4 runs (cell with vacuum): from 31 s (12 atoms, 64 k-points, 5 steps) to 9.6 min (24 atoms, 32 k-points, 8 steps) on 16 vCPUs, summing to 19 min.", "r²SCAN+rVV10 single point, 5 runs: from 13 s (8 atoms, 1,008 k-points) to 3.1 min (24 atoms, 72 k-points, cell with vacuum) on 16 vCPUs, summing to 4.9 min.", "r²SCAN+rVV10 single point, 3 runs (4 atoms): from 25 s (1,872 k-points) to 56 s (1,824 k-points) on 4 vCPUs (Intel Xeon), summing to 2.1 min.", "Together these used 7.3 vCPU-hours.", "These runs were for 4 cuts of its faces together."]}}